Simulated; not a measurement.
{"formula": "TaCrSi", "space_group": "P-62m", "property": "relaxed structure and formation energy", "method": {"name": "r²SCAN", "program": "dft", "known_error": "On alloys and other crystals with few anions or none in our tests, it missed measured formation enthalpies by 0.05 eV per atom and volumes by 1.5% on average. Its competing phases and elements may have used any of our builds. Put on one zero, their energies agreed within 0.13 meV per atom in nine of ten, but about one magnetic run in fifty ended in another state."}, "notes": ["A learned potential took the relaxation's first steps, and DFT finished it. No distortion of lower symmetry was looked for, except any that an order of spins or orbitals brings, so the crystal may be unstable against one.", "The values with spin–orbit coupling rest on a further run, with no atom moved. All the others leave it out.", "The hull is built from a list of measured and predicted phases of these elements, in the same method. Most of those were relaxed by a learned potential and then loosely by DFT, which in a few left the potential's cell as it was.", "In our tests the cohesive energies of 22 transition metals missed by 0.4 eV per atom on average, and a compound carries its elements' errors in proportion.", "The states at the Fermi level are averaged over about 0.1 eV.", "A label such as Si1 counts that element's sites, in the structure's order.", "The formation energy is relative to bcc Ta, antiferromagnetic bcc Cr and diamond Si.", "r²SCAN puts the magnetic metals Cr, Fe and Co too low in energy beside many of their compounds, so one that has been made can seem unstable, most of all where that element is among its competing phases. In our tests, the formation energies of CoSb, Co₂P, Zr₂Co, HfCo₂, FeGe, FeSi and Cr₃Si lay about 0.1 to 0.2 eV per atom above measured ones, but those of Pt's alloys with Cr or Fe (CrPt₃, FePt, FePt₃ and Fe₃Pt) lay about as far below."], "structure": {"cell": {"a": 6.607, "c": 3.27}, "sites": [["Ta", "3f", 0.4031, 0, 0], ["Cr", "3g", 0.7447, 0, 0.5], ["Si", "1a", 0, 0, 0], ["Si", "2d", "1/3", "2/3", 0.5]], "relaxed_in": "r²SCAN", "before_relaxation": {"source": "a calculated one from the Open Quantum Materials Database", "space_group": "P-62m", "cell": {"a": 6.637, "c": 3.292}, "sites": [["Ta", "3f", 0.4031, 0, 0], ["Cr", "3g", 0.7452, 0, 0.5], ["Si", "1a", 0, 0, 0], ["Si", "2d", "1/3", "2/3", 0.5]]}}, "values": {"formation_energy_eV_per_atom": -0.442, "energy_above_hull_meV_per_atom": 11, "cohesive_energy_eV_per_atom": 5.81, "band_gap_eV": 0.0, "states_at_fermi_level_per_eV_per_atom": 0.46, "unenhanced_sommerfeld_coefficient_mJ_per_K2_per_mol_of_atoms": 1.08, "density_g_per_cm3": 10.52, "volume_Å3_per_atom": 13.74, "magnetic_order": "none", "formation_energy_with_spin_orbit_eV_per_atom": -0.442, "band_gap_with_spin_orbit_eV": 0.0, "states_at_fermi_level_with_spin_orbit_per_eV_per_atom": 0.45, "dimensions_of_bonding": 3, "is_polar": false, "nearest_neighbours_Å": {"Cr–Si": 2.35, "Ta–Si": 2.59}, "neighbours": {"Ta": "5 Si (4 at 2.59 and 1 at 2.66 Å), 6 Cr (2 at 2.79 and 4 at 2.85 Å) and 2 Ta at 3.27 Å", "Cr": "4 Si (2 at 2.35 and 2 at 2.50 Å), 6 Ta (2 at 2.79 and 4 at 2.85 Å) and 2 Cr at 2.92 Å", "Si1": "6 Cr at 2.35 Å and 3 Ta at 2.66 Å", "Si2": "3 Cr at 2.50 Å and 6 Ta at 2.59 Å"}, "shortest_distances_of_other_pairs_Å": {"Si–Si": 3.27}, "lowest_mixture_of_other_formulas": [{"formula": "Ta5Si3", "space_group": "I4/mcm", "share_of_atoms": 0.533, "formation_energy_eV_per_atom": -0.669, "structure_is_from": "the Materials Project"}, {"formula": "Cr3Si", "space_group": "Pm-3n", "share_of_atoms": 0.333, "formation_energy_eV_per_atom": -0.161, "structure_is_from": "the Materials Project"}, {"formula": "Cr5Si3", "space_group": "P6_3/mcm", "share_of_atoms": 0.133, "formation_energy_eV_per_atom": -0.216, "structure_is_by_analogy": true}], "energy_above_that_mixture_meV_per_atom": -3}, "notes_on_the_results": {"notes": ["The crystal lies 11 meV per atom above another structure of this formula, one from our own calculations in space group Pnma. That structure has a formation energy of −0.453 eV per atom and 14.4 Å³ per atom, and is listed with 12 atoms in its primitive cell. On its own mesh of k-points, that structure's gap is zero in r²SCAN.", "The Cr₅Si₃ in the mixture lies 29 meV per atom below a measured form, which is in space group I4/mcm (COD 1527284).", "The relaxed crystal is itself among the listed phases, one built by analogy with a form of TaMnSi.", "This is the lowest state found from 15 collinear starts. With the two compared states relaxed and with the full k-points, this state lies 62 meV per Cr below parallel spins."]}, "run_times": {"relaxation_and_ground_state": ["The learned potential PET-OMat, first guess at the structure, which DFT may not use (9 atoms): 14 s on 4 vCPUs (Intel Xeon).", "r²SCAN single point, 10 runs: from 10 s (9 atoms, 432 k-points, light settings) to 75 s (18 atoms, 6×6×6 k-mesh, spin-polarised, light settings) on 4 vCPUs (AMD EPYC), summing to 5.6 min.", "r²SCAN single point, 9 runs (spin-polarised, light settings): from 12 s (9 atoms, 432 k-points) to 2.1 min (18 atoms, 216 k-points) on 16 vCPUs (AMD EPYC), summing to 9.3 min.", "r²SCAN relaxation, 4 runs (9 atoms, spin-polarised): from 13 s (360 k-points, 5 steps) to 36 s (396 k-points, 7 steps) on 16 vCPUs (AMD EPYC), summing to 95 s.", "r²SCAN single point (18 atoms, 216 k-points, spin-polarised, light settings): 28 s on 16 vCPUs (AMD EPYC).", "r²SCAN single point with band energies (9 atoms, 432 k-points, bands at 162 k-points): 28 s on 4 vCPUs (AMD EPYC).", "r²SCAN single point with density of states (9 atoms, 225 k-points, 1,800-point k-mesh for the density of states): 19 s on 4 vCPUs (AMD EPYC).", "r²SCAN+SOC single point with density of states (9 atoms, 225 k-points, 1,800-point k-mesh for the density of states): 22 s on 16 vCPUs (AMD EPYC).", "Together these used 3.6 vCPU-hours."]}}